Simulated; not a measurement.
{"fragment": "CH3CHCH", "formula": "C3H5", "face": "C54-TiSi₂(111)", "about": "Part of a network of reactions for the thermal atomic layer deposition of TiSi2 on itself. The slab was cut from the crystal at rev-vdW-DF2's lattice (a = 4.805, b = 8.267, c = 8.541 Å), and is 6.9 Å thick, with its lowest 42% of atoms held and Si outermost. In rev-vdW-DF2 it had the lowest surface energy of 26 endings of 9 low-index faces that aren't polar, each in its smallest cell, at chemical potentials midway between those of the film's equilibria with its two neighbouring solids. In rev-vdW-DF2's tests of this slab with Cl, CO and an adatom, a finer k-mesh than the energies' moved an energy of adsorption by up to 0.01 eV (1.1%), a wider cell (where the site was the same) by 0.006 eV (0.5%), and more held layers by 0.04 eV (3.5%), where the percentages are of those energies' mean size. The film is taken to be this form of the crystal, though it may grow in another, or be amorphous.", "method": "Plane-wave PAW DFT. rev-vdW-DF2 made the structures and vibrations, from starts that learned potentials proposed, and r²SCAN+rVV10, optB88-vdW and RPBE are single points on those structures. optB88-vdW is close kin to rev-vdW-DF2, so their agreement shows little, and RPBE has no dispersion, so it binds large fragments too weakly. A star marks what is adsorbed. Each fragment is alone in its cell on a clean face, where a film that grows is crowded and rough. Energies are electronic, with no zero-point energy unless they say so. The slab is Ti24Si48, with its lowest 30 atoms held, in a cell of 1.36 nm² by 25 Å, with a dipole correction. Its k-mesh is 2×2 shifted for structures and 3×3 for energies, which are extrapolated from a Gaussian smearing of 0.2 eV. Each energy had a search for lower electronic states. rev-vdW-DF2's also tested for a magnet, and the other methods have spin only where it found one. Free molecules and solids were relaxed in rev-vdW-DF2 too, in cells and meshes of their own, and each method has one cutoff for them and the slab. Atoms count as bonded within 1.22 times the sum of their covalent radii plus 0.1 Å, and hollows of different stacking aren't told apart. Wavenumbers are with the slab held still, so by the reduced mass the stretch of a bond to one of its atoms is too low, by up to about half where that atom is much the lighter.", "search": "The learned potential PET-MAD relaxed 112 starts, which were made by docking it at random sites. It then tried 64 changes to the lowest. Another learned potential relaxed 144 more starts. DFT relaxed 5 of the proposed structures.", "known_errors": ["Against 9 binding energies of H, O and small molecules on Ru, Rh and Ir, derived from measurements, the mean absolute error was 0.33 eV (29% of the mean size) in rev-vdW-DF2, 0.49 (43%) in r²SCAN+rVV10, 0.33 (29%) in optB88-vdW and 0.29 (25%) in RPBE. In rev-vdW-DF2, all of them were too strong. RPBE's error is mostly that of NH₃ and two alkanes, which it binds too weakly or not at all. In rev-vdW-DF2, 7 differences between them of over 0.2 eV (0.61 on average) were 25% off, and 100% had the right sign. So rev-vdW-DF2 missed our pass mark (0.2 eV and 25%, with differences under 50% off and 85% right in sign). Trends between faces are barely tested. No measured case had a halogen, a precursor or a large ligand, or was on Mo or a compound.", "A random 75 early fragments were searched again, about three times as hard and from another seed. In rev-vdW-DF2 that found a state over 0.1 eV lower (3% of a mean formation energy) in 6 of them, by at most 0.8 eV. The larger ones among them had had about 50 to 65 starts on PET-MAD, where later ones have 112."], "formation_energy_eV": {"reaction": "3 CH4(g) → CH3CHCH* + 3.5 H2(g)", "rev-vdW-DF2": 2.34, "r²SCAN+rVV10": 2.62, "optB88-vdW": 2.34, "RPBE": 3.38, "range": "1.04 eV, 39% of their mean size (0.28 eV without RPBE)", "signs": "agree"}, "in_rev-vdW-DF2": {"bonded": "C to 1 Si and 1 Ti (×2)", "bonds_to_the_slab_Å": {"C1–Si(s)": [1.81], "C1–Ti(s)": [2.27], "C3–Si(s)": [2.24], "C3–Ti(s)": [2.51]}, "own_bonds_Å": {"C1–H2": 1.09, "C1–C3": 1.46, "C3–H4": 1.11, "C3–C5": 1.52, "C5–H6": 1.1, "C5–H7": 1.1, "C5–H8": 1.1}, "bader_charge_e": -1.24, "bader_charges_e": {"C1": -1.04, "H2": 0.05, "C3": -0.31, "H4": 0.02, "C5": 0.03, "H6": -0.0, "H7": 0.01, "H8": 0.01}, "work_function_eV": {"clean": 4.68, "with_it": 4.41}, "d_band_centre_of_the_bonded_atoms_when_clean_eV": 1.13, "largest_move_of_a_slab_atom_Å": 0.39, "wavenumbers_cm-1": "95 135 193 245 283 324 419 629 676 853 934 1001 1052 1146 1161 1289 1354 1422 1429 2857 2922 2981 2996 3041", "poses_and_their_eV_above_it_on_the_structures_mesh": [["C to 1 Si and 1 Ti (×2)", 0.0], ["C to 1 Si and 1 Ti", 0.02], ["C to 1 Si and 1 Ti; C to 1 Ti", 0.13], ["C to 1 Si and 1 Ti (×2)", 0.13], ["C to 1 Si and 1 Ti", 0.15]], "structure_Å": "C1 0.00 0.00 1.14; H2 -0.49 0.77 1.74; C3 1.43 -0.20 1.29; H4 1.70 -1.27 1.41; C5 2.17 0.65 2.32; H6 1.79 1.68 2.34; H7 2.03 0.22 3.32; H8 3.25 0.69 2.12; Ti(s) 0.65 0.78 -0.88; Si(s) -0.96 -1.17 0.14; Si(s) 2.56 -0.70 -0.58"}, "run_times": ["a search for a fragment's poses with the learned potential PET-MAD (80 atoms): 457 s on 16 vCPUs (AMD EPYC).", "relaxations with a learned potential, and not DFT (80 atoms): 27 s on one shared H100.", "rev-vdW-DF2 relaxation of a slab, 6 runs (72 to 80 atoms): 25 to 213 s each on 16 vCPUs (AMD EPYC).", "rev-vdW-DF2 single point on a slab, with a search for lower electronic states, 4 runs (72 to 80 atoms): 14 to 272 s each on 16 vCPUs (AMD EPYC).", "r²SCAN+rVV10 single point on a slab, with a search for lower electronic states, 2 runs (72 to 80 atoms): 85 to 161 s each on 16 vCPUs (AMD EPYC).", "optB88-vdW single point on a slab, with a search for lower electronic states, 2 runs (72 to 80 atoms): 27 to 74 s each on 16 vCPUs (AMD EPYC).", "RPBE single point on a slab, with a search for lower electronic states, 2 runs (72 to 80 atoms): 19 to 39 s each on 16 vCPUs (AMD EPYC).", "rev-vdW-DF2 force constants of an adsorbate by finite differences in the DFT code, 2 runs (80 atoms): 312 to 342 s each on 16 vCPUs (AMD EPYC)."]}